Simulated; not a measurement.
{"material": "amorphous SiO₂/largely crystalline HfO₂ with an oxide layer of 50% Ta and 50% Zr, at 10.9×10¹⁴ cations/cm²", "family": "thinner and thicker dipole layers between amorphous silica and largely crystalline hafnia", "design": {"dopant": "Ta", "codopant": "Zr", "share": 50, "cations": 12}, "added_cations_1e14_per_cm2": {"Ta": 5.44, "Zr": 5.44}, "method": "Learned potentials made this structure. NEP89 quenched the two films, and PET-MAD relaxed them, and then, with every mass set to 25 u, melted the middle of the stack at 5000 K, held it at 3200 K for 4.5 ps, cooled it to 1400 K in 9 ps and then to 100 K, and relaxed it. r²SCAN at 500 eV (PAW, Γ point, dipole correction) then relaxed it for up to 12 steps, towards 0.12 eV/Å. Atoms tagged 0 stayed where the potentials put them, and those tagged 2 moved as one body. The undoped stacks' and crystalline oxides' values were calculated beforehand in the DFT code, with the same PAW files. A threshold shift is the vacuum step of a blank, which is the same stack with a layer of HfO₂, less this stack's. The blank's layer has as many cations as this one. What HSE06 adds to the blank is taken from a blank with eight. No cell was tested for whether bonds still join the silica to the hafnia.", "check_against_measurements": "At this dose the method failed its check. With La, Al and Y, mean shifts from the blank were 0.37 V off, where predicting no shift gives 0.29, though the three came out in the measured order. From the stack with no layer, which wasn't the check's zero, they were 0.20 V off. The measured values were interpolated or scaled from other doses, and the other elements and quantities are unchecked at this one. Measured with Ta alone, in other stacks: about +0.1 V from a cap of unknown dose (Sato et al., VLSI Symposium 2008). No measured shift was compared for Zr.", "limits": "There is no silicon channel, gate metal or fixed charge, and the layer was put at the interface by hand. The potentials have no explicit long-range electrostatics. PET-MAD's energies favour large dipoles more than r²SCAN's do, so it probably exaggerates differences between layers. The slab's free faces can set its gap. The melt's height is fixed by an assumed volume for each oxide, which the added thickness mostly repeats.", "note": "This is one small glass. Its step scatters from glass to glass by 0.6 to 1.2 V, depending on the layer, so only the mean of many is a prediction. A state's shares are as the DFT code divides it among the atoms, and another division would give other shares.", "zero_of_the_shifts": "The blank only adds HfO₂ to HfO₂, which should shift nothing, yet its vacuum step lies 0.41 ± 0.05 V from that of the stack with no layer, for an unknown cause. So the zero of these shifts is unsure by about that much, and those from the blank were mostly more negative than the measured ones. This layer's mean shift is negative from the blank and positive from the stack with no layer, so the calculation doesn't show which way it moves a threshold.", "threshold_shift_of_all_cells_V": {"mean": -0.177, "standard_error": 0.065, "cells": 128, "mean_from_the_stack_with_no_layer": 0.232}, "r2SCAN": {"vacuum_step_hafnia_less_silica_eV": -0.933, "slab_gap_eV": 3.453, "highest_filled_state_shares": {"O": 0.95, "Si": 0.0, "Hf": 0.05, "Zr": 0.0, "Ta": 0.0}, "lowest_empty_state_shares": {"O": 0.35, "Si": 0.0, "Hf": 0.07, "Zr": 0.13, "Ta": 0.45}, "threshold_shift_V": -0.937, "largest_force_left_eV_per_angstrom": 0.243, "dopants": {"Ta": {"effective_coordination_number": 4.87, "oxygen_bond_angstrom": 1.927, "share_of_its_oxygens_on_Si": 0.08, "share_of_its_oxygens_on_Hf": 0.58}, "Zr": {"effective_coordination_number": 5.11, "oxygen_bond_angstrom": 2.068, "share_of_its_oxygens_on_Si": 0.29, "share_of_its_oxygens_on_Hf": 0.38}}, "Si_O_Si_bridges": 43, "oxygens_on_one_Si": 10, "O_O_bonds": 0}, "structure_from_the_learned_potentials": {"cell_angstrom": [10.5, 10.5, 31.0], "elements": "O Si Si O Si Si O O O O O O O O Si Si O Si O O Si O Si O O O O O O O O O Si Si Si Si O Si O O O O O O O O O Si Si Si O O Si O Si Si Si O O Si O Si O O O O O O O O Si O O O O Hf O Hf Hf O O Hf O O Hf O O O O O O O O O Hf O O O O Hf Hf O Hf Hf Hf O O Hf O Hf O O Hf Hf Hf O Hf O Hf Hf O Hf O O O O O O O O O O O O Hf O O Hf O O Hf Hf O O O O O O O O O Zr O O Zr Ta O O O O O O Ta O O O O Ta O Zr Zr O Zr Ta Ta O Zr O O O O O Ta", "tags": "001111010100100111101010100001111000001110011111100001000101111000001001212112212111211222221112121212211222212222211212111111122121111222211212111111111111111111111111111111111111111", "positions_angstrom": [[3.792, 8.636, 7.745], [7.759, 6.128, 6.012], [9.401, 2.646, 9.516], [4.61, 9.492, 12.382], [10.33, 8.799, 8.901], [1.918, 9.579, 11.086], [2.529, 9.743, 5.816], [3.849, 5.194, 9.9], [0.84, 8.974, 7.619], [9.697, 7.399, 8.661], [9.82, 1.981, 8.147], [0.315, 0.647, 6.127], [0.731, 8.963, 10.218], [5.934, 2.507, 5.721], [5.158, 8.145, 8.486], [1.192, 2.993, 14.497], [8.14, 3.836, 11.741], [3.166, 0.998, 9.211], [1.434, 2.837, 12.864], [5.305, 6.587, 8.104], [9.508, 4.654, 11.297], [7.894, 6.068, 7.623], [4.73, 5.332, 11.24], [7.062, 10.428, 5.675], [6.081, 2.574, 10.234], [6.581, 5.103, 5.563], [7.075, 1.338, 7.873], [5.059, 8.904, 5.438], [7.426, 7.683, 5.603], [5.277, 8.293, 10.084], [5.538, 2.077, 14.854], [3.77, 1.756, 12.85], [7.104, 3.795, 10.466], [0.003, 4.905, 6.15], [1.467, 10.311, 6.9], [2.9, 5.617, 5.945], [6.392, 8.9, 7.743], [5.436, 4.038, 6.029], [10.129, 5.482, 12.52], [4.643, 6.747, 12.046], [8.907, 1.501, 10.515], [0.161, 3.307, 5.997], [8.515, 2.015, 5.824], [6.251, 5.153, 10.665], [8.551, 9.927, 11.93], [10.402, 3.584, 10.418], [2.768, 2.116, 10.373], [8.317, 10.497, 10.435], [6.106, 1.33, 9.163], [7.073, 1.446, 6.255], [10.377, 5.223, 7.749], [4.625, 1.343, 8.453], [3.629, 8.592, 6.109], [8.109, 3.63, 9.158], [6.535, 8.962, 6.104], [9.963, 1.967, 6.527], [4.356, 5.309, 8.368], [6.671, 1.195, 18.07], [9.2, 5.596, 5.429], [2.374, 1.836, 11.963], [3.1, 10.083, 10.053], [5.325, 8.228, 11.705], [9.076, 9.8, 9.186], [1.372, 5.433, 5.477], [4.016, 4.548, 5.358], [2.956, 5.472, 7.57], [5.168, 4.098, 7.644], [2.117, 0.875, 7.974], [2.666, 3.344, 15.12], [3.246, 7.139, 5.537], [9.157, 5.873, 8.602], [2.556, 8.956, 19.464], [4.286, 7.4, 25.642], [0.859, 3.951, 17.986], [0.789, 10.214, 25.598], [6.053, 10.271, 21.484], [4.535, 8.97, 21.858], [0.788, 3.594, 24.108], [4.289, 8.846, 24.12], [0.266, 1.025, 20.777], [6.04, 5.009, 23.626], [2.369, 5.004, 21.422], [0.469, 6.007, 20.863], [9.509, 6.038, 16.444], [4.287, 3.593, 24.11], [7.803, 3.674, 22.013], [0.245, 4.276, 14.78], [6.04, 10.259, 23.636], [0.787, 4.96, 25.583], [7.786, 10.213, 25.597], [7.79, 4.961, 25.583], [2.538, 5.008, 23.627], [7.931, 6.188, 21.701], [2.57, 0.021, 14.531], [0.649, 2.101, 19.242], [7.785, 2.156, 25.638], [0.785, 3.836, 22.036], [7.785, 7.4, 25.641], [9.406, 9.013, 17.148], [6.037, 6.256, 25.213], [7.682, 7.618, 20.321], [4.286, 2.154, 25.641], [0.788, 8.848, 24.123], [6.456, 0.817, 16.101], [9.384, 4.868, 18.106], [2.539, 2.479, 23.825], [9.538, 7.733, 23.831], [7.788, 8.847, 24.122], [9.537, 10.26, 23.641], [6.212, 4.817, 21.47], [6.037, 7.733, 23.83], [2.537, 10.26, 23.638], [9.537, 6.254, 25.213], [9.536, 1.012, 25.222], [2.537, 6.255, 25.213], [0.643, 8.982, 21.996], [9.498, 4.78, 21.543], [0.788, 2.156, 25.637], [9.541, 10.184, 21.495], [6.037, 1.008, 25.22], [10.282, 9.722, 14.513], [1.029, 7.89, 20.362], [2.098, 8.49, 12.261], [9.495, 8.66, 20.108], [2.461, 3.107, 19.999], [4.905, 1.395, 21.319], [7.736, 9.07, 21.994], [9.537, 2.481, 23.827], [4.292, 10.212, 25.594], [5.724, 6.45, 20.386], [4.289, 4.959, 25.583], [1.429, 0.844, 17.848], [9.498, 3.51, 19.844], [3.102, 5.57, 19.44], [4.257, 7.879, 20.16], [9.538, 5.008, 23.625], [6.036, 2.48, 23.826], [7.786, 3.595, 24.108], [2.538, 7.734, 23.83], [4.27, 4.097, 21.736], [10.283, 0.348, 16.406], [2.538, 1.01, 25.22], [6.13, 8.972, 19.876], [0.788, 7.4, 25.642], [4.387, 4.233, 12.338], [8.388, 0.557, 15.62], [0.49, 1.8, 15.286], [2.75, 7.031, 21.307], [1.48, 9.093, 16.54], [9.44, 1.422, 18.205], [5.012, 5.426, 14.843], [3.094, 10.033, 17.701], [3.041, 5.743, 16.642], [6.725, 7.986, 12.518], [8.322, 9.534, 13.846], [7.823, 2.188, 19.095], [6.713, 0.121, 10.085], [8.582, 7.549, 14.231], [0.667, 7.118, 14.922], [6.201, 7.451, 15.769], [3.946, 0.895, 18.961], [7.948, 5.098, 14.291], [4.376, 7.084, 16.139], [6.172, 3.314, 19.912], [4.212, 8.025, 17.786], [4.15, 3.364, 17.99], [0.696, 7.009, 18.398], [2.717, 4.521, 17.998], [4.6, 10.46, 16.33], [4.425, 0.15, 13.995], [1.63, 8.86, 14.153], [8.456, 6.201, 19.137], [4.378, 3.59, 14.201], [4.329, 2.449, 19.887], [0.105, 7.7, 16.808], [7.948, 3.63, 17.756], [6.66, 6.587, 14.047], [6.417, 10.033, 14.455], [8.988, 5.718, 10.199], [7.845, 0.922, 20.652], [1.52, 0.446, 11.898], [3.539, 8.06, 14.868], [9.71, 5.798, 14.378]]}, "structure_after_r2SCAN": {"cell_angstrom": [10.5, 10.5, 31.0], "elements": "O Si Si O Si Si O O O O O O O O Si Si O Si O O Si O Si O O O O O O O O O Si Si Si Si O Si O O O O O O O O O Si Si Si O O Si O Si Si Si O O Si O Si O O O O O O O O Si O O O O Hf O Hf Hf O O Hf O O Hf O O O O O O O O O Hf O O O O Hf Hf O Hf Hf Hf O O Hf O Hf O O Hf Hf Hf O Hf O Hf Hf O Hf O O O O O O O O O O O O Hf O O Hf O O Hf Hf O O O O O O O O O Zr O O Zr Ta O O O O O O Ta O O O O Ta O Zr Zr O Zr Ta Ta O Zr O O O O O Ta", "tags": "001111010100100111101010100001111000001110011111100001000101111000001001212112212111211222221112121212211222212222211212111111122121111222211212111111111111111111111111111111111111111", "positions_angstrom": [[3.792, 8.636, 7.745], [7.759, 6.128, 6.012], [9.389, 2.622, 9.492], [4.676, 9.34, 12.39], [10.318, 8.804, 8.882], [1.988, 9.462, 11.024], [2.529, 9.743, 5.816], [3.909, 5.194, 9.907], [0.84, 8.974, 7.619], [9.659, 7.412, 8.666], [9.82, 1.981, 8.147], [0.315, 0.647, 6.127], [0.71, 8.985, 10.2], [5.934, 2.507, 5.721], [5.158, 8.145, 8.486], [1.242, 2.663, 14.508], [8.284, 3.755, 11.68], [3.179, 0.955, 9.196], [1.517, 2.681, 12.879], [5.305, 6.587, 8.104], [9.666, 4.547, 11.224], [7.894, 6.068, 7.623], [4.717, 5.231, 11.288], [7.062, 10.428, 5.675], [6.116, 2.547, 10.235], [6.581, 5.103, 5.563], [7.075, 1.338, 7.873], [5.059, 8.904, 5.438], [7.426, 7.683, 5.603], [5.26, 8.234, 10.074], [5.689, 1.977, 14.699], [3.835, 1.616, 12.847], [7.165, 3.738, 10.486], [0.003, 4.905, 6.15], [1.467, 10.311, 6.9], [2.9, 5.617, 5.945], [6.392, 8.9, 7.743], [5.436, 4.038, 6.029], [10.438, 5.188, 12.456], [4.804, 6.648, 12.105], [8.847, 1.498, 10.478], [0.161, 3.307, 5.997], [8.515, 2.015, 5.824], [6.3, 5.054, 10.87], [8.678, 9.861, 11.824], [10.498, 3.485, 10.311], [2.786, 2.033, 10.386], [8.324, 10.471, 10.383], [6.107, 1.305, 9.159], [7.073, 1.446, 6.255], [10.377, 5.223, 7.749], [4.625, 1.343, 8.453], [3.629, 8.592, 6.109], [8.121, 3.654, 9.136], [6.535, 8.962, 6.104], [9.963, 1.967, 6.527], [4.356, 5.309, 8.368], [6.995, 0.482, 17.888], [9.2, 5.596, 5.429], [2.446, 1.696, 11.965], [3.143, 10.018, 9.99], [5.428, 8.144, 11.671], [9.077, 9.833, 9.098], [1.372, 5.433, 5.477], [4.016, 4.548, 5.358], [2.956, 5.472, 7.57], [5.168, 4.098, 7.644], [2.117, 0.875, 7.974], [2.717, 2.973, 15.2], [3.246, 7.139, 5.537], [9.157, 5.873, 8.602], [2.929, 8.341, 19.012], [4.629, 6.668, 25.149], [1.134, 3.334, 17.627], [1.132, 9.482, 25.104], [6.419, 9.59, 21.038], [4.893, 8.323, 21.375], [1.131, 2.862, 23.614], [4.632, 8.114, 23.627], [0.652, 0.301, 20.458], [6.383, 4.277, 23.132], [2.692, 4.299, 20.947], [0.9, 5.399, 20.595], [9.511, 5.677, 16.296], [4.63, 2.861, 23.616], [8.15, 3.027, 21.497], [0.248, 3.889, 14.874], [6.383, 9.527, 23.142], [1.13, 4.228, 25.089], [8.129, 9.481, 25.103], [8.133, 4.229, 25.089], [2.881, 4.276, 23.133], [8.196, 5.59, 21.397], [2.813, -0.412, 14.608], [0.993, 1.522, 19.051], [8.128, 1.424, 25.145], [1.07, 3.113, 21.483], [8.128, 6.668, 25.147], [9.549, 8.545, 16.911], [6.38, 5.524, 24.719], [8.051, 6.915, 19.924], [4.629, 1.422, 25.147], [1.131, 8.116, 23.629], [6.811, 0.727, 15.889], [9.677, 4.083, 17.596], [2.882, 1.747, 23.332], [9.881, 7.001, 23.337], [8.131, 8.115, 23.628], [9.88, 9.528, 23.147], [6.563, 4.194, 21.016], [6.38, 7.001, 23.336], [2.88, 9.528, 23.144], [9.88, 5.522, 24.719], [9.879, 0.28, 24.728], [2.88, 5.523, 24.719], [1.02, 8.29, 21.544], [9.798, 4.217, 21.004], [1.131, 1.424, 25.144], [9.907, 9.437, 21.049], [6.38, 0.276, 24.726], [10.487, 9.301, 14.276], [1.495, 7.216, 19.956], [2.239, 8.267, 12.069], [9.861, 7.913, 19.672], [2.824, 2.38, 19.646], [5.367, 0.776, 20.918], [8.089, 8.343, 21.52], [9.88, 1.749, 23.333], [4.635, 9.48, 25.101], [6.116, 5.779, 19.827], [4.632, 4.227, 25.089], [1.798, 0.406, 17.545], [9.802, 2.794, 19.408], [3.352, 4.757, 18.95], [4.673, 7.279, 19.653], [9.881, 4.276, 23.131], [6.379, 1.748, 23.333], [8.129, 2.863, 23.614], [2.881, 7.002, 23.337], [4.64, 3.401, 21.244], [10.553, -0.157, 16.252], [2.88, 0.278, 24.727], [6.561, 8.308, 19.433], [1.131, 6.668, 25.148], [4.197, 4.124, 12.293], [8.654, 0.146, 15.412], [0.606, 1.366, 15.126], [3.231, 6.326, 20.766], [1.591, 8.658, 16.366], [9.782, 0.73, 17.992], [5.398, 5.1, 14.53], [3.39, 9.58, 17.31], [3.59, 5.13, 16.316], [6.916, 7.927, 12.288], [8.483, 9.26, 13.687], [8.16, 1.514, 18.866], [6.705, 0.083, 10.071], [8.794, 7.18, 13.878], [0.831, 6.714, 14.783], [6.424, 7.288, 15.182], [4.277, 0.204, 18.687], [8.105, 4.75, 14.074], [4.723, 6.632, 15.797], [6.545, 2.697, 19.463], [4.671, 7.53, 17.443], [4.496, 2.612, 17.583], [1.056, 6.401, 18.063], [3.043, 3.761, 17.463], [4.982, 10.228, 16.088], [4.624, 0.032, 13.971], [1.824, 8.488, 14.012], [8.983, 5.217, 19.053], [4.405, 3.374, 14.134], [4.7, 1.814, 19.518], [0.274, 7.23, 16.637], [8.267, 2.801, 17.227], [6.885, 6.276, 13.578], [6.643, 10.031, 14.188], [9.113, 5.683, 10.215], [8.231, 0.247, 20.345], [1.654, 0.276, 11.943], [3.587, 7.539, 14.743], [9.812, 5.466, 14.255]]}, "run_times": ["melt and quench of 2 cells with the learned potential PET-MAD, 64 runs (183 atoms): 2,191 to 5,471 s each on 4 vCPUs (AMD EPYC, Intel Xeon).", "r²SCAN relaxation, 128 runs (183 atoms): 156 to 1,100 s each on 16 vCPUs (AMD EPYC, Intel Xeon).", "HSE06 single point, 4 runs (183 atoms): 549 to 808 s each on 16 vCPUs (AMD EPYC)."]}